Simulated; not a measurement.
{"formula": "CrPt9Sb2", "space_group": "P4/mmm", "property": "Mössbauer parameters", "of": {"nucleus": "121Sb"}, "method": {"name": "r²SCAN", "program": "dft", "known_error": "In our tests its isomer shifts missed 16 measured ones by 0.5 mm/s on average, and its quadrupole couplings missed 83 measured ones of various elements, three of them Sb's, by 10% in the median."}, "notes": ["The parameters are for atoms at rest. Velocities are for the γ ray of 37.13 keV. The coupling is eQVzz, for the ground level's tabulated quadrupole moment Q of −543 mb (Stone, IAEA, INDC(NDS)-0833, 2021).", "The hyperfine field rests on the calculated magnetic order, leaves out its orbital and dipolar parts, and isn't given as a value. At Sb in Pd₂MnSb it was 15% too large (Phys. Rev. C 13, OSTI 7362589).", "The isomer shift is against InSb, from the density at the nucleus by a straight line that is fitted to the measured shifts of 16 sites. In our tests that line put InSb itself at +0.47 mm/s, and not at zero. How well it ranks similar crystals hasn't been tested.", "Spin–orbit coupling is left out, which can move the gradients at and beside Pt and Sb. In our tests it moved some heavy elements' by next to nothing, and Bi's in Bi₂Se₃ by over half.", "The gradients are those of the magnetic state, whose order, uneven filling of the orbitals or slight distortion can give a site a gradient or an asymmetry that the structure's symmetry forbids.", "The remaining notes are on the crystal's structure and ground state.", "r²SCAN puts the magnetic metals Cr, Fe and Co too low in energy beside many of their compounds, so one that has been made can seem unstable, most of all where that element is among its competing phases.", "r²SCAN can give a metal moments that are too large, or that the real one lacks, and can choose the wrong order."], "caution": "The crystal's structure or ground state is in some doubt; see the notes after the results.", "values": {"sites": {"Sb": {"isomer_shift_mm_per_s": 0.63, "quadrupole_coupling_mm_per_s": -0.54, "Vzz_1e21_V_per_m2": 1.22, "asymmetry": 0, "Vzz_axis": "along c", "contact_hyperfine_field_T": null}}}, "structure": {"cell": {"a": 3.981, "c": 12.174}, "sites": [["Cr", "1a", 0, 0, 0], ["Pt", "1c", 0.5, 0.5, 0], ["Pt", "2e", 0, 0.5, 0.5], ["Pt", "2h", 0.5, 0.5, 0.3362], ["Pt", "4i", 0, 0.5, 0.1599], ["Sb", "2g", 0, 0, 0.3195]], "relaxed_in": "r²SCAN", "starting_structure": "a calculated one from the Alexandria database"}, "ground_state": {"method": "r²SCAN", "program": "dft", "energy_above_hull_meV_per_atom": 77, "magnetic_order": "antiferromagnetic", "kind_of_order_is_decided_in_this_method": false}, "notes_on_the_results": {"notes": ["At Sb the calculation gives a contact hyperfine field of size 13.3 T.", "By Löwdin's projections, Sb's valence shell holds 1.67 s and 3.09 p electrons, of which the p orbital along the axis of Vzz holds 1.03 electrons, and the two across it 1.03 each on average. These counts move charge from anions to cations, so they compare only between sites with like neighbours, and to about 0.03 electron. In our tests an imbalance of under 0.2 electron followed the gradient poorly. In a few test crystals an s electron was worth about −19 mm/s of shift, and a p electron +1.", "The remaining notes are on the crystal's structure and ground state.", "The magnetic order is undecided, since the lowest states are too close to rank with confidence."]}, "run_times": {"this_property": ["r²SCAN single point with electric field gradients, 2 runs (24 atoms, spin-polarised): 72 s (242 k-points) and 1.7 min (512 k-points) on 16 vCPUs.", "r²SCAN single point (24 atoms, 242 k-points, spin-polarised): 91 s on 16 vCPUs (Intel Xeon).", "Together these used 70 vCPU-minutes."]}}